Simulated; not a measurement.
{"formula": "Bi3B6O14", "space_group": "P1", "property": "relaxed structure and formation energy", "method": {"name": "r²SCAN", "program": "dft", "known_error": "On oxides and halides in our tests, it missed measured formation enthalpies by 0.07 eV per atom and volumes by 1% on average. Its competing phases and elements may have used any of our builds. Put on one zero, their energies agreed within 0.13 meV per atom in nine of ten, but about one magnetic run in fifty ended in another state."}, "notes": ["The values with spin–orbit coupling rest on a further run, with no atom moved and the spins started along c. All the others leave it out. In our tests on four compounds of Pb, formation energies lay 0.12 eV per atom below measured enthalpies on average without the coupling, and 0.03 below with it.", "The hull is built from a list of measured and predicted phases of these elements, in the same method. Most of those were relaxed by a learned potential and then loosely by DFT, which in a few left the potential's cell as it was.", "Without spin–orbit coupling, which lowers free atoms of Tl, Pb, Bi and Po, the cohesive energy is too high.", "A label such as Bi1 counts that element's sites, in the structure's order.", "The formation energy is relative to rhombohedral Bi, α-rhombohedral B and O₂ molecules.", "r²SCAN can choose the wrong magnetic order, or give one to a crystal that really has none."], "caution": "Some of these results are doubtful; see the notes after them.", "structure": {"cell": {"a": 6.614, "b": 6.581, "c": 6.58, "alpha": 58.82, "beta": 88.78, "gamma": 87.28}, "sites": [["Bi", "1a", 0, 0, 0], ["Bi", "1a", 0.3073, 0.6042, 0.5942], ["Bi", "1a", 0.5993, 0.3795, 0.1599], ["B", "1a", 0.1477, 0.4408, 0.1757], ["B", "1a", 0.3314, 0.1593, 0.5827], ["B", "1a", 0.4864, 0.0123, 0.987], ["B", "1a", 0.6406, 0.9018, 0.7023], ["B", "1a", 0.8866, 0.6255, 0.6533], ["B", "1a", 0.9901, 0.0493, 0.5062], ["O", "1a", -0.0044, 0.6275, 0.1122], ["O", "1a", 0.1491, 1.0288, 0.6691], ["O", "1a", 0.2896, 0.3986, 0.3735], ["O", "1a", 0.2972, 0.4682, 0.9904], ["O", "1a", 0.3136, 0.9242, 0.1459], ["O", "1a", 0.413, 0.2131, 0.7518], ["O", "1a", 0.4764, 0.0207, 0.5255], ["O", "1a", 0.5781, 0.8329, 0.9397], ["O", "1a", 0.6453, 0.0937, 0.0792], ["O", "1a", 0.6974, 0.6591, 0.7243], ["O", "1a", 0.8062, 0.0605, 0.6219], ["O", "1a", 0.9931, 0.8257, 0.4954], ["O", "1a", 0.9945, 0.4231, 0.7171], ["O", "1a", 1.0236, 0.2306, 0.2608]], "relaxed_in": "r²SCAN", "before_relaxation": {"source": "a calculated one from the Materials Project", "space_group": "P1", "cell": {"a": 6.637, "b": 6.679, "c": 6.709, "alpha": 60.23, "beta": 88.67, "gamma": 89.4}, "sites": [["Bi", "1a", 0, 0, 0], ["Bi", "1a", 0.2674, 0.5911, 0.589], ["Bi", "1a", 0.5893, 0.413, 0.1142], ["B", "1a", 0.1334, 0.4361, 0.1679], ["B", "1a", 0.3276, 0.1467, 0.5523], ["B", "1a", 0.4602, 0.015, 0.9732], ["B", "1a", 0.6547, 0.9307, 0.6861], ["B", "1a", 0.844, 0.6443, 0.6087], ["B", "1a", 0.9936, 0.031, 0.4678], ["O", "1a", 0.0032, 0.6294, 0.1108], ["O", "1a", 0.1921, 0.9703, 0.5681], ["O", "1a", 0.273, 0.3821, 0.3673], ["O", "1a", 0.2774, 0.4665, 0.9804], ["O", "1a", 0.3163, 0.8905, 0.1632], ["O", "1a", 0.3218, 0.1671, 0.7662], ["O", "1a", 0.5296, 0.094, 0.5036], ["O", "1a", 0.5752, 0.8603, 0.9143], ["O", "1a", 0.607, 0.1466, 0.0172], ["O", "1a", 0.6647, 0.6841, 0.694], ["O", "1a", 0.8572, 0.0234, 0.6464], ["O", "1a", 0.9379, 0.8377, 0.4226], ["O", "1a", 0.9521, 0.4475, 0.6976], ["O", "1a", 0.9937, 0.2364, 0.2391]]}}, "values": {"formation_energy_eV_per_atom": -2.08, "energy_above_hull_meV_per_atom": 76, "cohesive_energy_eV_per_atom": 5.72, "band_gap_eV": 0.21, "gap_is_direct": false, "least_direct_gap_eV": 0.41, "density_g_per_cm3": 6.21, "volume_Å3_per_atom": 10.64, "magnetic_order": "ferromagnetic", "kind_of_order_is_decided_in_this_method": false, "net_moment_μB_per_formula_unit": 1.0, "formation_energy_with_spin_orbit_eV_per_atom": -2.013, "band_gap_with_spin_orbit_eV": 0.18, "dimensions_of_bonding": 3, "is_polar": true, "nearest_neighbours_Å": {"B–O": 1.34, "Bi–O": 2.16}, "neighbours": {"Bi1 and Bi2": "8 O at 2.16 to 2.84 Å [more O from 3.15 Å]", "Bi3": "8 O (2 at 2.21, 4 at 2.49 to 2.57 and 2 at 2.90 to 2.97 Å, the nearest two 90° apart) [1 more O at 3.08 Å]", "B1, B2, B3, B4 and B6": "4 O at 1.44 to 1.56 Å", "B5": "3 O (1 at 1.34, 1 at 1.37 and 1 at 1.40 Å)", "O1": "1 B at 1.44 Å and 1 Bi at 2.16 Å (B–O–Bi 135°)", "O2, O6 and O8": "2 B at 1.44 to 1.49 Å (119 to 122° apart) and 1 Bi at 2.29 to 2.55 Å", "O3": "2 B at 1.48 and 1.52 Å (122° apart) and 2 Bi at 2.45 and 2.49 Å", "O4 and O13": "1 B at 1.34 to 1.49 Å and 2 Bi at 2.21 to 2.42 Å", "O5 and O9": "1 B at 1.46 to 1.48 Å and 2 Bi (1 at 2.21 to 2.23 and 1 at 2.51 to 2.59 Å)", "O7 and O12": "2 B at 1.40 to 1.51 Å (113 to 123° apart) and 2 Bi (1 at 2.38 to 2.50 and 1 at 2.82 to 2.84 Å)", "O10": "2 B at 1.37 and 1.56 Å (119° apart) and 2 Bi at 2.57 and 2.83 Å", "O11 and O14": "2 B at 1.44 to 1.48 Å (126 to 128° apart) and 2 Bi at 2.66 to 2.97 Å"}, "shortest_distances_of_other_pairs_Å": {"Bi–B": 2.81, "Bi–Bi": 3.76}, "lowest_mixture_of_other_formulas": [{"formula": "Bi3B5O12", "space_group": "Pnma", "share_of_atoms": 0.652, "formation_energy_eV_per_atom": -2.15, "structure_is_from": "the Materials Project"}, {"formula": "BiB3O6", "space_group": "Pca2_1", "share_of_atoms": 0.326, "formation_energy_eV_per_atom": -2.307, "structure_is_from": "the Materials Project"}, {"formula": "O2", "space_group": "C2/m", "share_of_atoms": 0.022, "formation_energy_eV_per_atom": -0.028, "structure_is_from": "the Materials Project"}], "energy_above_that_mixture_meV_per_atom": 76}, "notes_on_the_results": {"notes": ["DFT reaches this structure both by itself and after a learned potential has taken the relaxation's first steps. No distortion of lower symmetry was looked for, except any that an order of spins or orbitals brings, so the crystal may be unstable against one.", "Another state ties with parallel spins, which are shown by convention.", "The crystal's relaxation moved far from the starting structure.", "Through its 8 O, Bi1 shares edges with 2 Bi and 2 B, and corners with 2 Bi and 8 B. Through its 8 O, Bi2 shares edges with 2 Bi and 3 B, and corners with 3 Bi and 7 B. Through its 8 O, Bi3 shares edges with 2 Bi and 5 B, and corners with 3 Bi and 4 B. Through its 3 to 4 O, each B shares edges with 0 to 3 Bi, and corners with 1 to 6 Bi and 2 to 4 B (B–O–B 113 to 128°).", "Another structure of this formula, one from the Materials Project in space group P1 too but with its atoms arranged differently, lies 7 meV per atom below the crystal. That structure has a formation energy of −2.086 eV per atom and 10.9 Å³ per atom, and is listed with 23 atoms in its primitive cell. On its own mesh of k-points, that structure's gap is 0.9 eV in r²SCAN (a full calculation may find another magnetic order, and a gap that differs by about 1 eV).", "The magnetic order is undecided, since the lowest states are too close to rank with confidence.", "The band gap runs from the top of the valence bands at the zone-boundary point k = (0.5, 0.5, 0.5) in the majority spin to the bottom of the conduction bands at a point near k = (−0.12, 0.07, 0.17) in the other. The least direct gap within one spin lies at a point near k = (0.42, 0.05, 0.33). Here k is in the reciprocal axes of the conventional cell.", "Spin–orbit coupling changes the gap by at most a third, and on average narrows the direct gaps by under a third of the least one, so the bands are taken not to be inverted by it.", "In r²SCAN, a gap as narrow as this crystal's is often half the real one, or less.", "By the formula's charges, its Bi has a partly filled s shell, so in the real crystal those ions may split into two valences, and have no moments. In our tests the lowest forms of BaBiO₃, SrBiO₃ and BiO₂ had two Bi sites and no moments."]}, "run_times": {"relaxation_and_ground_state": ["The learned potential PET-MAD, first guess at the structure, which DFT may not use (23 atoms): 37 s on 4 vCPUs (AMD EPYC).", "r²SCAN single point, 56 runs: from 9 s (23 atoms, 60 k-points, light settings) to 2.5 min (46 atoms, 90 k-points, spin-polarised) on 16 vCPUs, summing to 26 min.", "r²SCAN relaxation, 7 runs: from 25 s (23 atoms, 180 k-points, 2 steps) to 2.1 min (46 atoms, 50 k-points, spin-polarised, 10 steps) on 16 vCPUs, summing to 8.2 min.", "r²SCAN single point with band energies, 4 runs (23 atoms, spin-polarised): from 22 s (60 k-points, bands at 20 k-points) to 1.8 min (180 k-points, bands at 260 k-points) on 16 vCPUs, summing to 4.3 min.", "r²SCAN+SOC single point with band energies, 2 runs (23 atoms, 60 k-points): 2.7 min (bands at 20 k-points) and 40 min (with a search for the band edges over many further k-points) on 16 vCPUs (AMD EPYC).", "Together these used 22 vCPU-hours."]}}